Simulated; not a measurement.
{"formula": "Ca2AgAu4Al3", "space_group": "P-4m2", "property": "plasma frequency and Fermi velocity", "method": {"name": "r²SCAN", "program": "The DFT code and BoltzTraP2 26.3.1", "known_error": "In our tests on 28 metals, its plasma frequencies missed the measured ones by 13% in the median and were mostly too high, most of all in the magnets Fe and FeSn, at 1.7 and 2.6 times the measured."}, "notes": ["BoltzTraP2 interpolated the bands from 654 irreducible k-points. The sums over the Fermi surface are at 300 K, without spin–orbit coupling. The plasma frequency is Drude's, unscreened. All electrons are taken to have one mean free path λ, which isn't calculated. Correlations that make electrons heavier are left out."], "structure": {"cell": {"a": 4.367, "c": 10.82}, "sites": [["Ca", "2g", 0, 0.5, 0.2516], ["Ag", "1a", 0, 0, 0], ["Au", "1c", 0.5, 0.5, 0.5], ["Au", "1d", 0, 0, 0.5], ["Au", "2g", 0, 0.5, 0.8512], ["Al", "1b", 0.5, 0.5, 0], ["Al", "2g", 0, 0.5, 0.6232]], "relaxed_in": "r²SCAN", "starting_structure": "a calculated one from the Alexandria database"}, "values": {"plasma_frequency_eV": 5.42, "rms_fermi_velocity_1e5_m_per_s": 7.45, "resistivity_times_mean_free_path_1e-16_ohm_m2": 13.1, "lowest_plasma_frequency_eV": 4.06, "highest_plasma_frequency_eV": 5.99, "resistivity_times_mean_free_path_along_best_axis_1e-16_ohm_m2": 10.7, "resistivity_times_mean_free_path_along_worst_axis_1e-16_ohm_m2": 23.6}, "ground_state": {"method": "r²SCAN", "program": "dft", "energy_above_hull_meV_per_atom": 53, "magnetic_order": "none"}, "notes_on_the_results": {"notes": ["The plasma frequency is 5.99 eV in the ab plane and 4.06 along c, with a root mean square of 5.42. On their own k-mesh, these sums have 0.42 states per eV and atom at the Fermi level.", "The resistivity times λ is 10.7 × 10⁻¹⁶ Ω m² in the ab plane and 23.6 along c, with a harmonic mean of 13.1."]}, "run_times": {"this_property": ["r²SCAN single point with band energies (10 atoms, 256 k-points, bands at 50 k-points): 30 s on 4 vCPUs (AMD EPYC).", "r²SCAN single point with band energies, 6 runs (10 atoms, 256 k-points): from 15 s (bands at 105 k-points) to 26 s (bands at 320 k-points) on 16 vCPUs (AMD EPYC), summing to 2.0 min.", "BoltzTraP2, band interpolation and Boltzmann transport, 4 runs (10 atoms): from 7 s (8 bands, 50 irreducible k-points) to 13 s (9 bands, 654 irreducible k-points) on 4 vCPUs (AMD EPYC), summing to 39 s.", "Together these used 37 vCPU-minutes."]}}